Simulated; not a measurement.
{"material": "amorphous Nb₀.₇Y₀.₃O₁.₃₄N₀.₅₇ on Si", "family": "amorphous insulators on silicon, germanium and other cubic channels", "design": {"channel": "Si", "host": "Nb", "guest": "Y", "share": 0.3, "nitrogen": 0.3}, "what": "one periodic stack of amorphous Nb₀.₇Y₀.₃O₁.₃₄N₀.₅₇ and Si(001), with two interfaces", "formula": "Nb28Y12N28O62Si88", "method": "A stack is periodic, with two abrupt interfaces on Si(001), and has no native oxide, interlayer, hydrogen or fixed charge. The insulator has just enough extra anions to take the electrons of the faces' cut bonds. The insulator was melted and quenched between the faces by the learned potential PET-MAD, with every mass set to 25 u, under restraints that keep the channel whole, its back bonds free of anions, the anions apart and the film unpolarised. Then r²SCAN relaxed it for up to about eight steps at one k-point, with the channel's inner planes held, and lined up the two sides by the potentials at their atoms. The insulator's edges are medians over 6 cells of the glass alone, which PET-MAD quenched and r²SCAN relaxed. They are from PBE0 with 1/ε∞ of exact exchange, in one snapshot of PET-MAD's zero-point and 300 K vibrations. The channel's edges are HSE06's at r²SCAN's lattice, with the valence edge raised as spin–orbit coupling raises r²SCAN's. The code is our DFT code, but for the channel's lattice and spin–orbit shift and the glass's ε∞, which are VASP's.", "check_against_measurements": {"summary": "This method failed its check, against internal photoemission from one group on 12 channels and photoemission from seven groups on silicon. Between channels, a change in the insulator's conduction edge over the channel's valence edge was 0.68 eV off (root mean square), where 0.5 was allowed and predicting no change gives 0.70. A change of insulator was 0.69 eV off for electrons, against 0.64, and 0.87 for holes, against 0.92. Without silica, both were about twice as far off as predicting no change. Against internal photoemission, the conduction edges of insulators other than silica lay 0.5 eV too low on silicon, on average, and 0.5 eV too high on germanium. Barriers for holes were 0.7 eV too high on average, and Al₂O₃'s and HfO₂'s on silicon 0.9 to 2.3 eV too high. Nine of the alloy channels weren't compared, SiGe among them. The channel's gap, which the barrier for electrons subtracts, is unchecked, as are the density, the permittivity and the bonds.", "properties": {}}, "caveats": ["The potential feels no long-range field, and it sets where the ions near the interface end up, and so the interface's dipole. Melting eight pairs again in r²SCAN moved their mean barriers by up to 0.7 eV, and the standard errors leave that out.", "A stack has a gap if r²SCAN gives it over 0.3 eV at its one k-point. The others are averaged in, and the mean is unsound if they are the majority.", "By our own rule, a cell is partly crystallised if its cations' strongest Bragg peak is over half a perfect crystal's. Glassy ones have 0.15 to 0.4 of it, and some lie between.", "The hybrid's gaps of these glasses can miss those of real films by about 2 eV either way. Silica's is 9.9 eV against a measured 8.9 (Afanas'ev and Stesmans, 2000)."], "this_stack": {"electron_barrier_ev": null, "hole_barrier_ev": null, "r2scan_gap_at_one_k_point_ev": 0.053}, "mean_of_all_stacks": {"electron_barrier_ev": null, "hole_barrier_ev": null, "percent_with_a_gap": 40.0}, "partly_crystallised": false, "strongest_bragg_peak_of_the_cations": 0.184, "mean_atom_of_the_channel_faces": {"bonds_to_insulator_anions": 2.0, "bonds_to_insulator_cations": 0.0, "bonds_along_the_face": 0.0, "share_with_under_four_bonds": 0.0}, "largest_force_left_ev_angstrom": 0.41, "quench_ps": 13.8, "structure_from_learned_potential": {"lattice_angstrom": [[10.88, 0.0, 0.0], [0.0, 10.88, 0.0], [0.0, 0.0, 33.176]], "sites_fractional": [["Si", 0.9626, 0.985, 0.4133], ["Si", 0.2619, 0.2772, 0.4069], ["Si", 0.9794, 0.4746, 0.4113], ["Si", 0.2901, 0.7666, 0.418], ["Si", 0.4841, 0.9881, 0.4043], ["Si", 0.7621, 0.2699, 0.4121], ["Si", 0.4674, 0.4752, 0.4162], ["Si", 0.7566, 0.7771, 0.4097], ["Si", 0.1226, 0.383, 0.3656], ["Si", 0.3666, 0.1281, 0.3678], ["Si", 0.1272, 0.8744, 0.3786], ["Si", 0.3758, 0.6232, 0.3714], ["Si", 0.6197, 0.3808, 0.3729], ["Si", 0.8688, 0.1274, 0.3695], ["Si", 0.6272, 0.8805, 0.3647], ["Si", 0.8704, 0.6259, 0.3733], ["Si", 0.9996, 0.2486, 0.328], ["Si", 0.2428, 0.9958, 0.33], ["Si", 0.0037, 0.7494, 0.3325], ["Si", 0.2515, 0.5059, 0.3274], ["Si", 0.5015, 0.2513, 0.3293], ["Si", 0.752, 0.0046, 0.3261], ["Si", 0.4994, 0.7469, 0.3282], ["Si", 0.7478, 0.5016, 0.33], ["Si", 0.125, 0.125, 0.2869], ["Si", 0.375, 0.375, 0.2869], ["Si", 0.125, 0.625, 0.2869], ["Si", 0.375, 0.875, 0.2869], ["Si", 0.625, 0.125, 0.2869], ["Si", 0.875, 0.375, 0.2869], ["Si", 0.625, 0.625, 0.2869], ["Si", 0.875, 0.875, 0.2869], ["Si", 0.0, 0.0, 0.246], ["Si", 0.25, 0.25, 0.246], ["Si", 0.0, 0.5, 0.246], ["Si", 0.25, 0.75, 0.246], ["Si", 0.5, 0.0, 0.246], ["Si", 0.75, 0.25, 0.246], ["Si", 0.5, 0.5, 0.246], ["Si", 0.75, 0.75, 0.246], ["Si", 0.125, 0.375, 0.205], ["Si", 0.375, 0.125, 0.205], ["Si", 0.125, 0.875, 0.205], ["Si", 0.375, 0.625, 0.205], ["Si", 0.625, 0.375, 0.205], ["Si", 0.875, 0.125, 0.205], ["Si", 0.625, 0.875, 0.205], ["Si", 0.875, 0.625, 0.205], ["Si", 0.0, 0.25, 0.164], ["Si", 0.25, 0.0, 0.164], ["Si", 0.0, 0.75, 0.164], ["Si", 0.25, 0.5, 0.164], ["Si", 0.5, 0.25, 0.164], ["Si", 0.75, 0.0, 0.164], ["Si", 0.5, 0.75, 0.164], ["Si", 0.75, 0.5, 0.164], ["Si", 0.125, 0.125, 0.123], ["Si", 0.375, 0.375, 0.123], ["Si", 0.125, 0.625, 0.123], ["Si", 0.375, 0.875, 0.123], ["Si", 0.625, 0.125, 0.123], ["Si", 0.875, 0.375, 0.123], ["Si", 0.625, 0.625, 0.123], ["Si", 0.875, 0.875, 0.123], ["Si", 0.004, 0.996, 0.0823], ["Si", 0.2452, 0.2555, 0.0787], ["Si", 0.9979, 0.5001, 0.0773], ["Si", 0.2526, 0.752, 0.0836], ["Si", 0.4962, 0.9958, 0.0806], ["Si", 0.7543, 0.2486, 0.0846], ["Si", 0.4996, 0.4975, 0.0825], ["Si", 0.7531, 0.7502, 0.0813], ["Si", 0.1199, 0.3756, 0.0314], ["Si", 0.3719, 0.1244, 0.0398], ["Si", 0.1375, 0.8772, 0.0413], ["Si", 0.3727, 0.626, 0.0434], ["Si", 0.631, 0.3708, 0.0447], ["Si", 0.8761, 0.1235, 0.0445], ["Si", 0.6204, 0.8631, 0.0399], ["Si", 0.8765, 0.637, 0.0357], ["Si", 0.0082, 0.2101, 0.9947], ["Si", 0.2379, 0.0151, 0.9954], ["Si", 0.0327, 0.7517, 0.9961], ["Si", 0.2348, 0.5389, 0.9968], ["Si", 0.5238, 0.2295, 0.0032], ["Si", 0.725, 0.0206, 0.0065], ["Si", 0.5252, 0.7032, 0.9993], ["Si", 0.734, 0.5079, 0.0015], ["O", 0.9534, 0.2728, 0.5163], ["O", 0.4361, 0.3605, 0.8004], ["O", 0.6827, 0.4519, 0.5523], ["O", 0.3314, 0.516, 0.9607], ["Nb", 0.3349, 0.3641, 0.854], ["O", 0.7012, 0.2234, 0.4544], ["O", 0.4341, 0.1174, 0.7467], ["O", 0.3626, 0.7996, 0.8657], ["N", 0.8034, 0.0762, 0.6661], ["N", 0.9055, 0.373, 0.8796], ["N", 0.2573, 0.6816, 0.7883], ["Y", 0.0212, 0.4973, 0.6306], ["Nb", 0.7679, 0.7353, 0.6393], ["O", 0.2387, 0.4563, 0.8165], ["Nb", 0.8443, 0.961, 0.7134], ["N", 0.8577, 0.6274, 0.6084], ["Nb", 0.6266, 0.8751, 0.5692], ["Y", 0.9715, 0.7481, 0.5655], ["N", 0.6069, 0.2744, 0.6911], ["Nb", 0.0451, 0.4048, 0.8478], ["O", 0.2172, 0.1664, 0.5991], ["Nb", 0.9819, 0.9854, 0.8449], ["O", 0.0836, 0.0275, 0.8936], ["O", 0.1287, 0.6407, 0.5898], ["Nb", 0.4263, 0.9549, 0.7322], ["N", 0.4756, 0.3027, 0.9607], ["O", 0.1785, 0.1949, 0.7221], ["O", 0.5756, 0.4733, 0.63], ["N", 0.4226, 0.5317, 0.5576], ["O", 0.3982, 0.2002, 0.8749], ["O", 0.0673, 0.6677, 0.6756], ["O", 0.3133, 0.9308, 0.7855], ["O", 0.9739, 0.0572, 0.4572], ["N", 0.3728, 0.2536, 0.6557], ["O", 0.3034, 0.714, 0.4631], ["N", 0.894, 0.8423, 0.6733], ["O", 0.7991, 0.9649, 0.9686], ["Nb", 0.6755, 0.9846, 0.7902], ["Y", 0.399, 0.3899, 0.4996], ["O", 0.008, 0.8484, 0.959], ["O", 0.9946, 0.974, 0.7371], ["Y", 0.1591, 0.0415, 0.7634], ["O", 0.0459, 0.1085, 0.8143], ["O", 0.5061, 0.5311, 0.4615], ["Nb", 0.6347, 0.1398, 0.6599], ["N", 0.6, 0.5728, 0.9813], ["O", 0.1295, 0.641, 0.9831], ["N", 0.1175, 0.1044, 0.9771], ["N", 0.0527, 0.4898, 0.4568], ["Nb", 0.5634, 0.1268, 0.875], ["Y", 0.5622, 0.2592, 0.7583], ["O", 0.1033, 0.3331, 0.6646], ["O", 0.0396, 0.8822, 0.6051], ["O", 0.4175, 0.4725, 0.8863], ["O", 0.7108, 0.0831, 0.745], ["O", 0.8629, 0.9838, 0.8918], ["Nb", 0.4988, 0.4571, 0.9407], ["Nb", 0.3852, 0.7864, 0.8095], ["Nb", 0.0883, 0.6916, 0.8063], ["Nb", 0.5827, 0.5614, 0.5782], ["Nb", 0.9448, 0.0113, 0.9393], ["Nb", 0.4679, 0.8492, 0.6429], ["N", 0.1792, 0.3197, 0.8777], ["O", 0.473, 0.7658, 0.957], ["N", 0.5037, 0.2139, 0.5222], ["Nb", 0.8036, 0.3272, 0.9215], ["N", 0.785, 0.8898, 0.5954], ["N", 0.0724, 0.8495, 0.8251], ["O", 0.3479, 0.5287, 0.6495], ["Nb", 0.4691, 0.4068, 0.6713], ["O", 0.5881, 0.9443, 0.5168], ["O", 0.4046, 0.8701, 0.422], ["N", 0.4816, 0.4701, 0.7267], ["O", 0.63, 0.2048, 0.6065], ["N", 0.5047, 0.9712, 0.5998], ["Nb", 0.6114, 0.1155, 0.4925], ["Nb", 0.2817, 0.5491, 0.5968], ["Nb", 0.9499, 0.0587, 0.5139], ["O", 0.0755, 0.0569, 0.6558], ["O", 0.5333, 0.05, 0.4457], ["Nb", 0.4137, 0.8752, 0.9182], ["O", 0.105, 0.1011, 0.532], ["Y", 0.0767, 0.3695, 0.7333], ["O", 0.2304, 0.4844, 0.7361], ["O", 0.267, 0.9469, 0.7081], ["N", 0.5324, 0.8722, 0.7775], ["O", 0.8635, 0.8757, 0.4237], ["Y", 0.139, 0.8516, 0.662], ["O", 0.7521, 0.8463, 0.7444], ["O", 0.8206, 0.4307, 0.9697], ["O", 0.6524, 0.4271, 0.9141], ["O", 0.5228, 0.0034, 0.6804], ["O", 0.8798, 0.3606, 0.4235], ["N", 0.9184, 0.1959, 0.9503], ["O", 0.6717, 0.7398, 0.447], ["O", 0.9701, 0.6697, 0.7636], ["Y", 0.4273, 0.1653, 0.5872], ["N", 0.7523, 0.6495, 0.6923], ["Y", 0.603, 0.6968, 0.7382], ["O", 0.0476, 0.5843, 0.8488], ["Nb", 0.1058, 0.267, 0.5642], ["O", 0.3121, 0.802, 0.6308], ["N", 0.2029, 0.4055, 0.5942], ["Nb", 0.3607, 0.5078, 0.7708], ["O", 0.6244, 0.1221, 0.9907], ["O", 0.9414, 0.4827, 0.6998], ["N", 0.3111, 0.9772, 0.9495], ["O", 0.6027, 0.7126, 0.5409], ["O", 0.4719, 0.7912, 0.7012], ["Nb", 0.923, 0.6515, 0.7084], ["Nb", 0.0745, 0.3331, 0.477], ["O", 0.9229, 0.1193, 0.5827], ["Y", 0.2189, 0.1515, 0.9159], ["N", 0.3664, 0.3645, 0.432], ["Nb", 0.201, 0.1983, 0.6624], ["N", 0.6049, 0.1202, 0.8192], ["O", 0.6971, 0.1948, 0.9014], ["O", 0.1602, 0.2264, 0.4401], ["O", 0.9387, 0.8938, 0.5214], ["N", 0.5864, 0.7383, 0.6178], ["O", 0.8227, 0.9518, 0.8169], ["N", 0.5403, 0.9702, 0.8972], ["N", 0.195, 0.3428, 0.5192], ["O", 0.77, 0.1139, 0.5226], ["Nb", 0.9182, 0.0035, 0.6233], ["O", 0.0081, 0.3641, 0.795], ["Y", 0.7869, 0.2817, 0.5637], ["Y", 0.5068, 0.7313, 0.4793], ["O", 0.4839, 0.638, 0.7917], ["O", 0.9634, 0.3539, 0.5887]]}, "structure_after_r2scan": {"lattice_angstrom": [[10.88, 0.0, 0.0], [0.0, 10.88, 0.0], [0.0, 0.0, 33.176]], "sites_fractional": [["Si", 0.9613, 0.9806, 0.413], ["Si", 0.2585, 0.2757, 0.4073], ["Si", 0.9787, 0.4727, 0.4103], ["Si", 0.2863, 0.7671, 0.4163], ["Si", 0.4824, 0.9873, 0.4034], ["Si", 0.7625, 0.2688, 0.4104], ["Si", 0.4653, 0.4739, 0.4157], ["Si", 0.7549, 0.775, 0.4083], ["Si", 0.1217, 0.3813, 0.3653], ["Si", 0.3634, 0.1275, 0.3681], ["Si", 0.1251, 0.8745, 0.3778], ["Si", 0.374, 0.6233, 0.3711], ["Si", 0.6176, 0.3799, 0.3726], ["Si", 0.8698, 0.1254, 0.3696], ["Si", 0.6259, 0.8807, 0.3642], ["Si", 0.8705, 0.625, 0.3727], ["Si", 0.9992, 0.2474, 0.3278], ["Si", 0.2424, 0.9952, 0.3295], ["Si", 0.0024, 0.7489, 0.3317], ["Si", 0.2512, 0.5044, 0.3272], ["Si", 0.4995, 0.2501, 0.3293], ["Si", 0.7519, 0.0042, 0.326], ["Si", 0.4987, 0.7463, 0.3279], ["Si", 0.7471, 0.5003, 0.3298], ["Si", 0.125, 0.125, 0.2869], ["Si", 0.375, 0.375, 0.2869], ["Si", 0.125, 0.625, 0.2869], ["Si", 0.375, 0.875, 0.2869], ["Si", 0.625, 0.125, 0.2869], ["Si", 0.875, 0.375, 0.2869], ["Si", 0.625, 0.625, 0.2869], ["Si", 0.875, 0.875, 0.2869], ["Si", 0.0, 0.0, 0.246], ["Si", 0.25, 0.25, 0.246], ["Si", 0.0, 0.5, 0.246], ["Si", 0.25, 0.75, 0.246], ["Si", 0.5, 0.0, 0.246], ["Si", 0.75, 0.25, 0.246], ["Si", 0.5, 0.5, 0.246], ["Si", 0.75, 0.75, 0.246], ["Si", 0.125, 0.375, 0.205], ["Si", 0.375, 0.125, 0.205], ["Si", 0.125, 0.875, 0.205], ["Si", 0.375, 0.625, 0.205], ["Si", 0.625, 0.375, 0.205], ["Si", 0.875, 0.125, 0.205], ["Si", 0.625, 0.875, 0.205], ["Si", 0.875, 0.625, 0.205], ["Si", 0.0, 0.25, 0.164], ["Si", 0.25, 0.0, 0.164], ["Si", 0.0, 0.75, 0.164], ["Si", 0.25, 0.5, 0.164], ["Si", 0.5, 0.25, 0.164], ["Si", 0.75, 0.0, 0.164], ["Si", 0.5, 0.75, 0.164], ["Si", 0.75, 0.5, 0.164], ["Si", 0.125, 0.125, 0.123], ["Si", 0.375, 0.375, 0.123], ["Si", 0.125, 0.625, 0.123], ["Si", 0.375, 0.875, 0.123], ["Si", 0.625, 0.125, 0.123], ["Si", 0.875, 0.375, 0.123], ["Si", 0.625, 0.625, 0.123], ["Si", 0.875, 0.875, 0.123], ["Si", 0.0032, 0.9968, 0.0823], ["Si", 0.2467, 0.2539, 0.0792], ["Si", 0.9981, 0.5009, 0.0776], ["Si", 0.2536, 0.7515, 0.0838], ["Si", 0.4996, 0.993, 0.0806], ["Si", 0.7523, 0.2495, 0.0838], ["Si", 0.4999, 0.4971, 0.0819], ["Si", 0.7534, 0.7511, 0.0811], ["Si", 0.1224, 0.376, 0.0325], ["Si", 0.3731, 0.1207, 0.0406], ["Si", 0.1373, 0.8762, 0.0418], ["Si", 0.3743, 0.6286, 0.0429], ["Si", 0.6269, 0.3685, 0.0423], ["Si", 0.8767, 0.1247, 0.0439], ["Si", 0.6249, 0.8643, 0.0381], ["Si", 0.876, 0.6375, 0.0357], ["Si", 0.0144, 0.2107, 0.9958], ["Si", 0.2405, 0.0114, 0.9961], ["Si", 0.0347, 0.751, 0.9967], ["Si", 0.2342, 0.5394, 0.9984], ["Si", 0.5171, 0.224, 0.0009], ["Si", 0.7289, 0.024, 0.0041], ["Si", 0.5263, 0.7042, 0.9982], ["Si", 0.7326, 0.5085, 0.0015], ["O", 0.9491, 0.2732, 0.5133], ["O", 0.4354, 0.3677, 0.7999], ["O", 0.6864, 0.4502, 0.5501], ["O", 0.3291, 0.5129, 0.9617], ["Nb", 0.3429, 0.3821, 0.8552], ["O", 0.7043, 0.2209, 0.4531], ["O", 0.4627, 0.1231, 0.7429], ["O", 0.3738, 0.8041, 0.8656], ["N", 0.8239, 0.0768, 0.6648], ["N", 0.9128, 0.3875, 0.8829], ["N", 0.2819, 0.6983, 0.7857], ["Y", 0.0146, 0.4835, 0.6373], ["Nb", 0.7704, 0.7217, 0.6371], ["O", 0.2509, 0.4849, 0.8196], ["Nb", 0.8694, 0.9569, 0.7111], ["N", 0.8741, 0.6265, 0.6064], ["Nb", 0.6168, 0.8629, 0.565], ["Y", 0.0049, 0.7407, 0.5688], ["N", 0.6381, 0.2861, 0.6948], ["Nb", 0.0534, 0.424, 0.8528], ["O", 0.2518, 0.1713, 0.5908], ["Nb", 0.0203, 0.0009, 0.8441], ["O", 0.1134, 0.0522, 0.8912], ["O", 0.1459, 0.6193, 0.5945], ["Nb", 0.4595, 0.957, 0.733], ["N", 0.4437, 0.2834, 0.9592], ["O", 0.2156, 0.2217, 0.7232], ["O", 0.6048, 0.4727, 0.6295], ["N", 0.4218, 0.4922, 0.5625], ["O", 0.4168, 0.2183, 0.8721], ["O", 0.069, 0.6888, 0.6781], ["O", 0.3482, 0.9456, 0.7868], ["O", 0.9789, 0.0478, 0.4575], ["N", 0.403, 0.273, 0.6551], ["O", 0.2971, 0.7141, 0.4615], ["N", 0.8844, 0.8414, 0.6685], ["O", 0.8081, 0.9764, 0.9654], ["Nb", 0.7032, 0.9946, 0.7916], ["Y", 0.406, 0.3817, 0.4992], ["O", 0.0148, 0.8493, 0.9591], ["O", 0.037, 0.9661, 0.7237], ["Y", 0.1906, 0.0512, 0.7582], ["O", 0.0749, 0.1167, 0.8074], ["O", 0.5035, 0.5278, 0.4614], ["Nb", 0.6567, 0.1467, 0.6635], ["N", 0.5978, 0.5717, 0.981], ["O", 0.1292, 0.6396, 0.9829], ["N", 0.1226, 0.1045, 0.9771], ["N", 0.0499, 0.4861, 0.4562], ["Nb", 0.5773, 0.1382, 0.8739], ["Y", 0.5722, 0.2737, 0.7614], ["O", 0.0672, 0.3195, 0.6742], ["O", 0.0462, 0.8907, 0.6089], ["O", 0.4308, 0.4832, 0.8892], ["O", 0.7359, 0.0648, 0.741], ["O", 0.8969, 0.9839, 0.8892], ["Nb", 0.4932, 0.4454, 0.9441], ["Nb", 0.408, 0.7948, 0.8098], ["Nb", 0.1132, 0.697, 0.8084], ["Nb", 0.5809, 0.5499, 0.5773], ["Nb", 0.9606, 0.0133, 0.9394], ["Nb", 0.4794, 0.8464, 0.6426], ["N", 0.1925, 0.3332, 0.8797], ["O", 0.4819, 0.7699, 0.9552], ["N", 0.518, 0.2102, 0.5219], ["Nb", 0.8148, 0.3258, 0.9245], ["N", 0.7776, 0.8836, 0.5913], ["N", 0.1003, 0.8609, 0.8228], ["O", 0.3727, 0.5362, 0.6517], ["Nb", 0.5034, 0.4082, 0.6728], ["O", 0.5922, 0.9334, 0.5127], ["O", 0.4036, 0.8684, 0.421], ["N", 0.4992, 0.4777, 0.7287], ["O", 0.6511, 0.2009, 0.6094], ["N", 0.5062, 0.9608, 0.5955], ["Nb", 0.6184, 0.1103, 0.4903], ["Nb", 0.2889, 0.5198, 0.6039], ["Nb", 0.9567, 0.0513, 0.5143], ["O", 0.1634, 0.076, 0.656], ["O", 0.5291, 0.0518, 0.4448], ["Nb", 0.421, 0.882, 0.9178], ["O", 0.1093, 0.1103, 0.5301], ["Y", 0.0842, 0.3783, 0.7386], ["O", 0.2426, 0.4935, 0.7371], ["O", 0.3008, 0.934, 0.7119], ["N", 0.5664, 0.8748, 0.7777], ["O", 0.8602, 0.8737, 0.4235], ["Y", 0.1542, 0.8717, 0.6664], ["O", 0.8051, 0.8193, 0.7427], ["O", 0.8253, 0.4387, 0.9694], ["O", 0.6452, 0.4012, 0.9212], ["O", 0.5413, 0.0101, 0.676], ["O", 0.8778, 0.3611, 0.4216], ["N", 0.9278, 0.201, 0.9509], ["O", 0.67, 0.7341, 0.4453], ["O", 0.0014, 0.6694, 0.7664], ["Y", 0.4496, 0.1665, 0.5877], ["N", 0.7623, 0.6401, 0.6893], ["Y", 0.6274, 0.6932, 0.7398], ["O", 0.0604, 0.6025, 0.8533], ["Nb", 0.1205, 0.2623, 0.5663], ["O", 0.321, 0.8053, 0.635], ["N", 0.1996, 0.3778, 0.614], ["Nb", 0.372, 0.5207, 0.7707], ["O", 0.6258, 0.124, 0.9878], ["O", 0.9526, 0.5005, 0.7067], ["N", 0.3169, 0.9781, 0.95], ["O", 0.575, 0.7001, 0.5392], ["O", 0.5133, 0.7998, 0.7006], ["Nb", 0.9297, 0.6718, 0.7115], ["Nb", 0.0779, 0.3359, 0.4796], ["O", 0.9268, 0.1099, 0.5802], ["Y", 0.2493, 0.1724, 0.9217], ["N", 0.3645, 0.3633, 0.4314], ["Nb", 0.2168, 0.2324, 0.6625], ["N", 0.626, 0.1307, 0.8168], ["O", 0.7189, 0.1908, 0.8986], ["O", 0.1612, 0.2285, 0.4429], ["O", 0.9624, 0.8874, 0.5248], ["N", 0.5872, 0.7273, 0.6164], ["O", 0.8549, 0.9701, 0.8145], ["N", 0.5434, 0.9837, 0.8948], ["N", 0.1968, 0.3553, 0.5244], ["O", 0.7767, 0.1038, 0.5205], ["Nb", 0.8963, 0.9836, 0.6177], ["O", 0.016, 0.3813, 0.8007], ["Y", 0.7982, 0.2783, 0.561], ["Y", 0.5017, 0.7299, 0.4756], ["O", 0.5042, 0.6442, 0.7929], ["O", 0.9713, 0.3485, 0.5889]]}, "definitions": "The barrier for holes is the channel's valence edge less the insulator's, and that for electrons is the insulator's conduction edge less the channel's. By our own rule, the glass's valence edge passes over one filled level for every 20 anions, which in oxides usually puts it 0.2 to 0.7 eV under the highest, and with nitrogen can put it further. Its conduction edge passes over up to as many empty levels that are spread over fewer than ten atoms.", "notes_on_the_results": {"why_null": "Most of this design's stacks have no gap, so charge can cross their interfaces and pin the line-up. The mean barriers are left null, as are those of each stack with no gap."}, "run_times": ["r²SCAN and HSE06 on the channel's crystal in our DFT code (8 atoms): 26 s on 16 vCPUs (Intel Xeon).", "melt, quench and vibrations of the glass with PET-MAD, 6 runs (96 atoms): 1,464 to 1,773 s each on 4 vCPUs (AMD EPYC, Intel Xeon).", "r²SCAN relaxation of the glass in our DFT code, 6 runs (96 atoms): 224 to 1,170 s each on 16 vCPUs (AMD EPYC, Intel Xeon).", "levels of the glass in our DFT code, once with HSE06 and twice with dielectric-dependent PBE0, 6 runs (96 atoms): 189 to 603 s each on 16 vCPUs (AMD EPYC, Intel Xeon).", "melt and quench of the insulator on the channel with PET-MAD, 10 runs (218 atoms): 532 to 1,165 s each on 16 vCPUs (AMD EPYC, Intel Xeon).", "r²SCAN relaxation of the stack in our DFT code, 10 runs (218 atoms): 126 to 429 s each on 16 vCPUs (AMD EPYC, Intel Xeon)."]}